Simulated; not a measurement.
{"formula": "C8H20N6S2", "space_group": "Cc", "property": "relaxed structure and formation energy", "method": {"name": "r²SCAN+rVV10", "program": "dft", "known_error": "On molecular and organic crystals with hydrogen in our tests, none with a Hubbard U, it put 14 formation energies 0.1 eV per atom below their measured enthalpies, and made volumes 5% too small, on average. Its competing phases and elements may have used any of our builds. Put on one zero, their energies agreed within 0.13 meV per atom in nine of ten, but about one magnetic run in fifty ended in another state."}, "notes": ["The hull is built from a list of measured and predicted phases of these elements, in the same method. Most of those were relaxed by a learned potential and then loosely by DFT, which in a few left the potential's cell as it was.", "The formation energy leaves out zero-point energy, which matters with so much hydrogen, and in our tests those of compounds rich in N–H bonds lay 0.06 to 0.19 eV per atom below their measured enthalpies.", "The cohesive energy is relative to free atoms, and not to free molecules.", "An organic compound can lie far above the hull and still keep, since its bonds change only over high barriers.", "The groups are judged by their atoms' distances, and leave out bonds to metals.", "A label such as C1 counts that element's sites, in the structure's order.", "The formation energy is relative to graphite, H₂ molecules, N₂ molecules and orthorhombic S₈.", "Our list of phases has no other structure of this formula, so none was compared.", "In a crystal of molecules, the gap in r²SCAN+rVV10 was typically 35 to 45% narrower than by G₀W₀ in our tests."], "structure": {"cell": {"a": 9.51, "b": 7.639, "c": 17.865, "beta": 95.4}, "sites": [["C", "4a", 0, 0.0296, 0], ["C", "4a", 0.0341, 0.1024, 0.1543], ["C", "4a", 0.1292, 0.1895, 0.099], ["C", "4a", 0.134, 0.1723, 0.6234], ["C", "4a", 0.2143, 0.0882, 0.561], ["C", "4a", 0.2901, 0.3335, 0.2937], ["C", "4a", 0.3761, 0.1588, 0.8799], ["C", "4a", 0.4187, 0.4248, 0.0565], ["H", "4a", 0.0101, 0.0455, 0.4486], ["H", "4a", 0.0867, 0.0989, 0.2115], ["H", "4a", 0.0854, 0.3145, 0.0782], ["H", "4a", 0.1093, 0.3095, 0.6109], ["H", "4a", 0.1962, 0.1665, 0.678], ["H", "4a", 0.1791, 0.3363, 0.3854], ["H", "4a", 0.2348, 0.2145, 0.1262], ["H", "4a", 0.1964, 0.3048, 0.8726], ["H", "4a", 0.2168, 0.1764, 0.513], ["H", "4a", 0.2251, 0.1746, 0.955], ["H", "4a", 0.3235, 0.0559, 0.581], ["H", "4a", 0.3223, 0.1879, 0.3899], ["H", "4a", 0.3155, 0.5171, 0.5631], ["H", "4a", 0.3469, 0.2971, 0.7816], ["H", "4a", 0.4028, 0.2894, 0.0381], ["H", "4a", 0.4297, 0.3162, 0.2133], ["H", "4a", 0.434, 0.328, 0.656], ["H", "4a", 0.4635, 0.176, 0.2923], ["H", "4a", 0.4471, 0.3472, 0.4842], ["H", "4a", 0.4949, 0.1553, 0.7907], ["N", "4a", 0.1427, 0.0737, 0.0342], ["N", "4a", 0.2577, 0.2755, 0.3603], ["N", "4a", 0.2581, 0.2199, 0.9047], ["N", "4a", 0.4017, 0.267, 0.264], ["N", "4a", 0.4091, 0.2085, 0.8122], ["N", "4a", 0.5007, 0.4215, 0.1306], ["S", "4a", 0.1874, 0.4882, 0.245], ["S", "4a", 0.4859, 0.0207, 0.9345]], "relaxed_in": "r²SCAN+rVV10", "before_relaxation": {"source": "a measured one from the Crystallography Open Database", "space_group": "Cc", "cell": {"a": 9.68, "b": 7.87, "c": 18.254, "beta": 95.27}, "sites": [["C", "4a", 0, 0.013, 0], ["C", "4a", 0.0106, 0.1154, 0.1403], ["C", "4a", 0.1076, 0.1984, 0.0922], ["C", "4a", 0.1162, 0.1767, 0.6087], ["C", "4a", 0.2046, 0.0798, 0.5608], ["C", "4a", 0.276, 0.3504, 0.2881], ["C", "4a", 0.3617, 0.1479, 0.8736], ["C", "4a", 0.4125, 0.4401, 0.0557], ["H", "4a", 0.0159, 0.0729, 0.4643], ["H", "4a", 0.0426, 0.1364, 0.1909], ["H", "4a", 0.0664, 0.3001, 0.071], ["H", "4a", 0.0815, 0.2771, 0.5835], ["H", "4a", 0.1709, 0.2112, 0.6528], ["H", "4a", 0.1765, 0.3496, 0.3771], ["H", "4a", 0.1924, 0.2285, 0.1206], ["H", "4a", 0.1948, 0.2849, 0.8723], ["H", "4a", 0.2242, 0.1495, 0.5199], ["H", "4a", 0.226, 0.1831, 0.9452], ["H", "4a", 0.2911, 0.0524, 0.5882], ["H", "4a", 0.3017, 0.2245, 0.3793], ["H", "4a", 0.3334, 0.4885, 0.5604], ["H", "4a", 0.3382, 0.2759, 0.7811], ["H", "4a", 0.3801, 0.3292, 0.0405], ["H", "4a", 0.4123, 0.3175, 0.2179], ["H", "4a", 0.4204, 0.3341, 0.631], ["H", "4a", 0.4389, 0.2053, 0.2881], ["H", "4a", 0.4505, 0.3955, 0.4746], ["H", "4a", 0.4715, 0.1641, 0.7904], ["N", "4a", 0.1366, 0.0776, 0.0333], ["N", "4a", 0.247, 0.3028, 0.3553], ["N", "4a", 0.2481, 0.2111, 0.8999], ["N", "4a", 0.3874, 0.283, 0.2618], ["N", "4a", 0.393, 0.2018, 0.8077], ["N", "4a", 0.4989, 0.4285, 0.1281], ["S", "4a", 0.1754, 0.4955, 0.2399], ["S", "4a", 0.4655, 0.0054, 0.9239]]}}, "values": {"formation_energy_eV_per_atom": -0.165, "energy_above_hull_meV_per_atom": 122, "cohesive_energy_eV_per_atom": 4.15, "band_gap_eV": 3.67, "gap_is_direct": true, "least_direct_gap_eV": 3.67, "density_g_per_cm3": 1.36, "volume_Å3_per_atom": 8.97, "magnetic_order": "none", "covalent_groups_of_non_metals_per_formula_unit": {"C6H12N2": 1, "CH4N2S": 2}, "dimensions_of_bonding": 0, "is_polar": true, "nearest_neighbours_Å": {"H–N": 1.01, "C–H": 1.09, "C–N": 1.33, "C–S": 1.72}, "neighbours": {"C1, C2, C3, C4, C5 and C8": "2 H at 1.09 Å (108° apart), 1 N at 1.47 Å and 1 C at 1.55 Å (N–C–C 110°)", "C6 and C7": "2 N at 1.33 Å (119° apart) and 1 S at 1.72 Å", "H1, H2, H3, H4, H5, H7, H9, H11, H13, H15, H17 and H19": "1 C at 1.09 Å", "H6, H12, H14 and H20": "1 N at 1.02 Å, facing 1 S at 2.29 to 2.37 Å (N–H···S 164 to 176°)", "H8 and H18": "1 N at 1.01 to 1.02 Å, facing 1 S at 2.76 to 2.77 Å (N–H···S 129 to 143°)", "H10 and H16": "1 N at 1.04 Å, facing 1 N at 1.85 to 1.86 Å (N–H···N 170 to 172°)", "N1 and N6": "3 C at 1.47 Å", "N2, N3, N4 and N5": "2 H at 1.01 to 1.04 Å (120° apart) and 1 C at 1.33 Å", "S1 and S2": "1 C at 1.72 Å"}, "lowest_mixture_of_other_formulas": [{"formula": "(NH4)2S", "space_group": "Fm-3m", "share_of_atoms": 0.611, "formation_energy_eV_per_atom": -0.377, "structure_is_from": "OQMD"}, {"formula": "C", "share_of_atoms": 0.208}, {"formula": "NH3", "space_group": "P2_13", "share_of_atoms": 0.111, "formation_energy_eV_per_atom": -0.365, "structure_is_from": "the Materials Project"}, {"formula": "C3H6N6", "space_group": "P2_1/c", "share_of_atoms": 0.069, "formation_energy_eV_per_atom": -0.23}], "energy_above_that_mixture_meV_per_atom": 122}, "measured": ["Measured at an unlisted temperature: a = 9.680 Å, b = 7.870 Å, c = 18.254 Å and β = 95.27° (Yutronic et al., Journal of the Chemical Society, Perkin Transactions 2, 2000; COD 7213217). The relaxed volume is 6.7% smaller. In the measured cell, the relaxed fractional coordinates put every atom but H within 0.22 Å of its measured place, and every H within 0.52 Å. A measured place of H is often rough, above all where it was found with X-rays, which hardly see H and put it too near the atom that it is bonded to."], "notes_on_the_results": {"notes": ["DFT reaches this structure both by itself and after a learned potential has taken the relaxation's first steps. No distortion of lower symmetry was looked for, except any that an order of spins or orbitals brings, so the crystal may be unstable against one.", "Its volume ends 7% smaller than in the measured structure from which it began. The calculation leaves out thermal and zero-point expansion.", "The strongest bonds, judged by their lengths, form separate C₆H₁₂N₂ and CH₄N₂S groups, and the shortest contact between those is H–N at 1.85 Å. Between atoms other than H it is N–N at 2.88 Å.", "No moments survive from a start with parallel spins.", "The band gap is direct, at the zone-boundary point k = (0.5, 0.5, 0). The valence bands are as high at the zone-boundary point k = (1, 0, 0), to within 0.01 eV. Here k is in the reciprocal axes of the conventional cell."]}, "run_times": {"relaxation_and_ground_state": ["The learned potential PET-MAD, first guess at the structure, which DFT may not use (72 atoms): 47 s on 4 vCPUs (Intel Xeon).", "r²SCAN+rVV10 single point, 2 runs (72 atoms, 16 k-points, spin-polarised): 30 to 32 s each on 16 vCPUs (Intel Xeon).", "r²SCAN+rVV10 relaxation, 5 runs (72 atoms): from 23 s (16 k-points, 2 steps) to 33 s (16 k-points, 11 steps) on 16 vCPUs, summing to 2.4 min.", "r²SCAN+rVV10 single point with band energies, 2 runs (72 atoms, 16 k-points): 16 s (bands at 23 k-points) and 41 s (bands at 52 k-points) on 16 vCPUs.", "Together these used 73 vCPU-minutes."]}}